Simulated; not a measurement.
{"formula": "RhCu2Zn6", "space_group": "C2/m", "property": "electric field gradients and quadrupole couplings", "method": {"name": "r²SCAN", "program": "dft", "known_error": "In our tests on 74 crystals, 83 quadrupole couplings of various elements lay typically 10% from the measured ones, and within 25% four times in five, though small ones can be far off."}, "notes": ["The gradients are for atoms at rest. Vzz is the tensor's principal value of largest size. A coupling is the size of eQVzz/h, for the isotope's tabulated quadrupole moment Q (Stone, IAEA, INDC(NDS)-0833, 2021). A site's number counts its element's sites in the structure's order."], "caution": "Some of these results are doubtful; see the notes after them.", "values": {"sites": {"Rh": {"Vzz_1e21_V_per_m2": 3.31, "asymmetry": 0.23}, "Cu": {"Vzz_1e21_V_per_m2": 2.31, "asymmetry": 0.05, "Vzz_axis": "at 45° to its shortest bond (to Zn)", "isotope": "63Cu", "quadrupole_coupling_size_MHz": 12.3, "highest_NQR_line_MHz": 6.14}, "Zn1": {"Vzz_1e21_V_per_m2": -1.63, "asymmetry": 0.45, "isotope": "67Zn", "quadrupole_coupling_size_MHz": 4.81, "highest_NQR_line_MHz": 1.39}, "Zn2": {"Vzz_1e21_V_per_m2": 0.58, "asymmetry": 0.95, "isotope": "67Zn", "quadrupole_coupling_size_MHz": 1.72, "highest_NQR_line_MHz": 0.459}, "Zn3": {"Vzz_1e21_V_per_m2": 3.33, "asymmetry": 0.75, "isotope": "67Zn", "quadrupole_coupling_size_MHz": 9.82, "highest_NQR_line_MHz": 2.71}}}, "structure": {"cell": {"a": 8.269, "b": 3.785, "c": 7.947, "beta": 107.75}, "sites": [["Rh", "2a", 0, 0, 0], ["Cu", "4i", 0.323, 0, 0.773], ["Zn", "4i", 0.0057, 0, 0.3274], ["Zn", "4i", 0.333, 0, 0.4409], ["Zn", "4i", 0.3375, 0, 0.1054]], "relaxed_in": "r²SCAN", "starting_structure": "a calculated one from the Alexandria database"}, "ground_state": {"method": "r²SCAN", "program": "dft", "energy_above_hull_meV_per_atom": 78, "magnetic_order": "none"}, "notes_on_the_results": {"notes": ["By Löwdin's projections, Cu's d orbitals hold 9.81 electrons, and dxy + dx²−y² − (dxz + dyz)/2 − dz² is −0.01, with z along the axis of Vzz. These counts move charge from anions to cations, so they compare only between sites with like neighbours, and to about 0.03 electron. A positive imbalance makes Vzz more positive, but uneven p orbitals, which aren't counted, often outweigh it.", "At Rh, Zn1, Zn2 and Zn3, a coarser mesh of k-points may change the gradient by up to a quarter, or by 0.04 × 10²¹ V/m² where it is small.", "Where the asymmetry is near 1, Vzz's sign and axis say little."]}, "run_times": {"this_property": ["r²SCAN single point with electric field gradients, 2 runs (9 atoms): 25 s (1,680 k-points) and 49 s (3,456 k-points) on 16 vCPUs (AMD EPYC).", "r²SCAN single point (9 atoms, 768 k-points): 19 s on 16 vCPUs (AMD EPYC).", "Together these used 25 vCPU-minutes."]}}